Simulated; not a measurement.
{"formula": "CaTi5O11", "space_group": "Pnma", "property": "shifts of the vibrations at Γ with pressure", "method": {"name": "harmonic modes at Γ, from force constants by perturbation theory in r²SCAN, in cells with 2% less and more volume, with the shape and atoms relaxed", "program": "The DFT code, with our own scripts for the modes and their slopes", "known_error": "In our tests on 14 insulators without moments, half of 62 measured slopes, all under 10 cm⁻¹ per GPa, were met within 0.4, and nine in ten within 1.1."}, "notes": ["A Grüneisen parameter is −d ln ν/d ln V, and a slope is that times the frequency over the bulk modulus, both at zero pressure and 0 K.", "In our tests, two codes' Grüneisen parameters differed by up to 0.15 for lines above 170 cm⁻¹, and mostly by up to 0.4 for those from 90 to 150, and none under 90 was compared. For a line near 90 cm⁻¹ that pressure softens fast, they were −5.9 and −4.4.", "Polar modes are taken at their transverse frequencies.", "The remaining notes are on the crystal's structure and ground state.", "In a wide-gap oxide of Ti, V, Nb, Ta, Mo or W, the gap in r²SCAN is typically 0 to 15% below the measured edge of absorption, by our tests."], "structure": {"cell": {"a": 12.047, "b": 17.791, "c": 3.767}, "sites": [["Ca", "4c", 0.1191, 0.25, 0.0066], ["Ti", "4c", 0.4067, 0.25, 0.9729], ["Ti", "8d", 0.0668, 0.0775, 0.5004], ["Ti", "8d", 0.2283, 0.5752, 0.5007], ["O", "4c", 0.4235, 0.25, 0.5015], ["O", "8d", 0.0456, 0.1779, 0.5013], ["O", "8d", 0.0793, 0.5452, 0.5003], ["O", "8d", 0.1063, 0.0765, 0.0007], ["O", "8d", 0.2097, 0.675, 0.4993], ["O", "8d", 0.2403, 0.0544, 0.5006]], "relaxed_in": "r²SCAN", "starting_structure": "a calculated one from the Materials Cloud three-dimensional crystals database, as copied in the data set Massive Atomic Diversity"}, "values": {"highest_mode_slope_cm-1_per_GPa": 5.5, "highest_mode_gruneisen_parameter": 1.07, "least_gruneisen_parameter_of_modes_from_50_cm-1": -2.5, "modes": [{"frequency_cm-1": 66, "symmetry": "B2u", "allowed_in": "infrared", "gruneisen_parameter": 2.3, "slope_cm-1_per_GPa": 0.8, "kinetic_energy_and_motion": "Ti 62%, O 34%"}, {"frequency_cm-1": 71, "symmetry": "Au", "allowed_in": "neither Raman nor infrared", "gruneisen_parameter": 0.1, "slope_cm-1_per_GPa": 0.0, "kinetic_energy_and_motion": "Ti 66%, O 34%"}, {"frequency_cm-1": 85, "symmetry": "B2g", "allowed_in": "Raman", "gruneisen_parameter": -0.3, "slope_cm-1_per_GPa": -0.2, "kinetic_energy_and_motion": "Ti 48%, O 30%, Ca 22%"}, {"frequency_cm-1": 90, "symmetry": "Ag", "allowed_in": "Raman", "gruneisen_parameter": 0.2, "slope_cm-1_per_GPa": 0.1, "kinetic_energy_and_motion": "Ti 48%, O 28%, Ca 24%"}, {"frequency_cm-1": 92, "symmetry": "Ag", "allowed_in": "Raman", "gruneisen_parameter": -1.3, "slope_cm-1_per_GPa": -0.7, "kinetic_energy_and_motion": "Ti 54%, O 28%, Ca 18%"}, {"frequency_cm-1": 95, "symmetry": "B3g", "allowed_in": "Raman", "gruneisen_parameter": 3.2, "slope_cm-1_per_GPa": 1.7, "kinetic_energy_and_motion": "Ti 61%, Ca 20%, O 18%"}, {"frequency_cm-1": 97, "symmetry": "B1g", "allowed_in": "Raman", "gruneisen_parameter": -0.7, "slope_cm-1_per_GPa": -0.4, "kinetic_energy_and_motion": "Ti 72%, O 26%"}, {"frequency_cm-1": 100, "symmetry": "B3u", "allowed_in": "infrared", "gruneisen_parameter": -1.8, "slope_cm-1_per_GPa": -1.0, "kinetic_energy_and_motion": "Ti 50%, Ca 27%, O 23%"}, {"frequency_cm-1": 104, "symmetry": "Au", "allowed_in": "neither Raman nor infrared", "gruneisen_parameter": 3.2, "slope_cm-1_per_GPa": 1.9, "kinetic_energy_and_motion": "Ca 54%, Ti 32%"}, {"frequency_cm-1": 110, "symmetry": "B1g", "allowed_in": "Raman", "gruneisen_parameter": -2.0, "slope_cm-1_per_GPa": -1.2, "kinetic_energy_and_motion": "Ti 39%, O 37%, Ca 25%"}, {"frequency_cm-1": 110, "symmetry": "Ag", "allowed_in": "Raman", "gruneisen_parameter": -1.0, "slope_cm-1_per_GPa": -0.6, "kinetic_energy_and_motion": "Ti 68%, O 24%"}, {"frequency_cm-1": 112, "symmetry": "B3g", "allowed_in": "Raman", "gruneisen_parameter": 1.3, "slope_cm-1_per_GPa": 0.8, "kinetic_energy_and_motion": "Ti 42%, Ca 37%, O 21%"}, {"frequency_cm-1": 118, "symmetry": "Au", "allowed_in": "neither Raman nor infrared", "gruneisen_parameter": 1.9, "slope_cm-1_per_GPa": 1.3, "kinetic_energy_and_motion": "Ti 76%, O 19%"}, {"frequency_cm-1": 119, "symmetry": "B2u", "allowed_in": "infrared", "gruneisen_parameter": -1.2, "slope_cm-1_per_GPa": -0.8, "kinetic_energy_and_motion": "Ca 47%, O 30%, Ti 23%"}, {"frequency_cm-1": 123, "symmetry": "Au", "allowed_in": "neither Raman nor infrared", "gruneisen_parameter": -2.5, "slope_cm-1_per_GPa": -1.7, "kinetic_energy_and_motion": "O 78%, Ti 16%"}, {"frequency_cm-1": 125, "symmetry": "B2g", "allowed_in": "Raman", "gruneisen_parameter": 1.0, "slope_cm-1_per_GPa": 0.7, "kinetic_energy_and_motion": "Ti 46%, O 42%"}, {"frequency_cm-1": 126, "symmetry": "B1u", "allowed_in": "infrared", "gruneisen_parameter": -1.6, "slope_cm-1_per_GPa": -1.1, "kinetic_energy_and_motion": "Ti 62%, O 20%, Ca 18%"}, {"frequency_cm-1": 128, "symmetry": "B1g", "allowed_in": "Raman", "gruneisen_parameter": 2.5, "slope_cm-1_per_GPa": 1.8, "kinetic_energy_and_motion": "Ca 50%, O 32%, Ti 18%"}, {"frequency_cm-1": 130, "symmetry": "B3u", "allowed_in": "infrared", "gruneisen_parameter": 0.9, "slope_cm-1_per_GPa": 0.7, "kinetic_energy_and_motion": "Ti 60%, Ca 21%, O 20%"}, {"frequency_cm-1": 131, "symmetry": "B3g", "allowed_in": "Raman", "gruneisen_parameter": 0.1, "slope_cm-1_per_GPa": 0.1, "kinetic_energy_and_motion": "Ti 56%, O 40%"}, {"frequency_cm-1": 134, "symmetry": "B3g", "allowed_in": "Raman", "gruneisen_parameter": -1.4, "slope_cm-1_per_GPa": -1.0, "kinetic_energy_and_motion": "O 63%, Ti 28%"}, {"frequency_cm-1": 134, "symmetry": "B2u", "allowed_in": "infrared", "gruneisen_parameter": 0.6, "slope_cm-1_per_GPa": 0.4, "kinetic_energy_and_motion": "Ti 77%, O 23%"}, {"frequency_cm-1": 139, "symmetry": "B1u", "allowed_in": "infrared", "gruneisen_parameter": 1.7, "slope_cm-1_per_GPa": 1.3, "kinetic_energy_and_motion": "Ti 48%, O 46%"}, {"frequency_cm-1": 139, "symmetry": "B3u", "allowed_in": "infrared", "gruneisen_parameter": 0.2, "slope_cm-1_per_GPa": 0.2, "kinetic_energy_and_motion": "Ti 80%, O 19%"}, {"frequency_cm-1": 141, "symmetry": "B2g", "allowed_in": "Raman", "gruneisen_parameter": -0.4, "slope_cm-1_per_GPa": -0.3, "kinetic_energy_and_motion": "Ti 76%, O 21%"}, {"frequency_cm-1": 157, "symmetry": "B2u", "allowed_in": "infrared", "gruneisen_parameter": 0.3, "slope_cm-1_per_GPa": 0.2, "kinetic_energy_and_motion": "O 67%, Ca 21%"}, {"frequency_cm-1": 158, "symmetry": "B3u", "allowed_in": "infrared", "gruneisen_parameter": 1.2, "slope_cm-1_per_GPa": 1.1, "kinetic_energy_and_motion": "O 50%, Ti 49%"}, {"frequency_cm-1": 163, "symmetry": "B1g", "allowed_in": "Raman", "gruneisen_parameter": 1.3, "slope_cm-1_per_GPa": 1.2, "kinetic_energy_and_motion": "Ti 65%, O 30%"}, {"frequency_cm-1": 166, "symmetry": "Au", "allowed_in": "neither Raman nor infrared", "gruneisen_parameter": 1.2, "slope_cm-1_per_GPa": 1.1, "kinetic_energy_and_motion": "O 56%, Ti 44%"}, {"frequency_cm-1": 172, "symmetry": "B1u", "allowed_in": "infrared", "gruneisen_parameter": 1.91, "slope_cm-1_per_GPa": 1.8, "kinetic_energy_and_motion": "Ti 67%, Ca 18%, O 15%"}, {"frequency_cm-1": 173, "symmetry": "Ag", "allowed_in": "Raman", "gruneisen_parameter": 1.36, "slope_cm-1_per_GPa": 1.3, "kinetic_energy_and_motion": "Ti 79%"}, {"frequency_cm-1": 174, "symmetry": "B2u", "allowed_in": "infrared", "gruneisen_parameter": 1.29, "slope_cm-1_per_GPa": 1.3, "kinetic_energy_and_motion": "Ti 49%, O 46%"}, {"frequency_cm-1": 176, "symmetry": "Au", "allowed_in": "neither Raman nor infrared", "gruneisen_parameter": 0.89, "slope_cm-1_per_GPa": 0.9, "kinetic_energy_and_motion": "Ti 51%, O 49%"}, {"frequency_cm-1": 178, "symmetry": "B1u", "allowed_in": "infrared", "gruneisen_parameter": 1.15, "slope_cm-1_per_GPa": 1.2, "kinetic_energy_and_motion": "Ti 42%, O 37%, Ca 21%"}, {"frequency_cm-1": 179, "symmetry": "B3g", "allowed_in": "Raman", "gruneisen_parameter": 0.88, "slope_cm-1_per_GPa": 0.9, "kinetic_energy_and_motion": "O 63%, Ti 26%"}, {"frequency_cm-1": 179, "symmetry": "B1g", "allowed_in": "Raman", "gruneisen_parameter": 2.36, "slope_cm-1_per_GPa": 2.4, "kinetic_energy_and_motion": "Ti 84%, O 16%"}, {"frequency_cm-1": 181, "symmetry": "Ag", "allowed_in": "Raman", "gruneisen_parameter": 1.98, "slope_cm-1_per_GPa": 2.0, "kinetic_energy_and_motion": "Ti 81%, O 19%"}, {"frequency_cm-1": 184, "symmetry": "B2g", "allowed_in": "Raman", "gruneisen_parameter": 1.39, "slope_cm-1_per_GPa": 1.4, "kinetic_energy_and_motion": "Ca 50%, Ti 41%"}, {"frequency_cm-1": 185, "symmetry": "B1g", "allowed_in": "Raman", "gruneisen_parameter": 1.87, "slope_cm-1_per_GPa": 1.9, "kinetic_energy_and_motion": "O 50%, Ti 46%"}, {"frequency_cm-1": 186, "symmetry": "B3u", "allowed_in": "infrared", "gruneisen_parameter": 2.23, "slope_cm-1_per_GPa": 2.3, "kinetic_energy_and_motion": "Ca 50%, Ti 34%, O 16%"}, {"frequency_cm-1": 188, "symmetry": "Ag", "allowed_in": "Raman", "gruneisen_parameter": 1.21, "slope_cm-1_per_GPa": 1.3, "kinetic_energy_and_motion": "Ca 66%, Ti 22%"}, {"frequency_cm-1": 188, "symmetry": "B3g", "allowed_in": "Raman", "gruneisen_parameter": 1.83, "slope_cm-1_per_GPa": 1.9, "kinetic_energy_and_motion": "Ti 74%, O 26%"}, {"frequency_cm-1": 188, "symmetry": "B2u", "allowed_in": "infrared", "gruneisen_parameter": 2.48, "slope_cm-1_per_GPa": 2.6, "kinetic_energy_and_motion": "Ti 78%, O 22%"}, {"frequency_cm-1": 194, "symmetry": "B2g", "allowed_in": "Raman", "gruneisen_parameter": 0.76, "slope_cm-1_per_GPa": 0.8, "kinetic_energy_and_motion": "Ti 62%, O 30%"}, {"frequency_cm-1": 195, "symmetry": "B1u", "allowed_in": "infrared", "gruneisen_parameter": 0.12, "slope_cm-1_per_GPa": 0.1, "kinetic_energy_and_motion": "Ca 50%, Ti 43%"}, {"frequency_cm-1": 195, "symmetry": "B3u", "allowed_in": "infrared", "gruneisen_parameter": 0.86, "slope_cm-1_per_GPa": 0.9, "kinetic_energy_and_motion": "Ti 78%, Ca 16%"}, {"frequency_cm-1": 196, "symmetry": "B1g", "allowed_in": "Raman", "gruneisen_parameter": 2.19, "slope_cm-1_per_GPa": 2.4, "kinetic_energy_and_motion": "O 50%, Ti 50%"}, {"frequency_cm-1": 198, "symmetry": "B1u", "allowed_in": "infrared", "gruneisen_parameter": 2.55, "slope_cm-1_per_GPa": 2.8, "kinetic_energy_and_motion": "Ti 55%, O 36%"}, {"frequency_cm-1": 201, "symmetry": "B2g", "allowed_in": "Raman", "gruneisen_parameter": 0.95, "slope_cm-1_per_GPa": 1.1, "kinetic_energy_and_motion": "Ti 57%, O 31%"}, {"frequency_cm-1": 202, "symmetry": "B1g", "allowed_in": "Raman", "gruneisen_parameter": -1.41, "slope_cm-1_per_GPa": -1.6, "kinetic_energy_and_motion": "O 92%"}, {"frequency_cm-1": 204, "symmetry": "Ag", "allowed_in": "Raman", "gruneisen_parameter": -2.08, "slope_cm-1_per_GPa": -2.4, "kinetic_energy_and_motion": "O 75%, Ti 25%"}, {"frequency_cm-1": 207, "symmetry": "Ag", "allowed_in": "Raman", "gruneisen_parameter": 1.71, "slope_cm-1_per_GPa": 2.0, "kinetic_energy_and_motion": "Ti 61%, O 28%"}, {"frequency_cm-1": 207, "symmetry": "B3u", "allowed_in": "infrared", "gruneisen_parameter": 0.72, "slope_cm-1_per_GPa": 0.8, "kinetic_energy_and_motion": "Ti 66%, O 21%"}, {"frequency_cm-1": 210, "symmetry": "B3g", "allowed_in": "Raman", "gruneisen_parameter": -1.21, "slope_cm-1_per_GPa": -1.4, "kinetic_energy_and_motion": "O 84%, Ti 16%"}, {"frequency_cm-1": 210, "symmetry": "B2g", "allowed_in": "Raman", "gruneisen_parameter": 1.5, "slope_cm-1_per_GPa": 1.8, "kinetic_energy_and_motion": "Ti 45%, O 42%"}, {"frequency_cm-1": 211, "symmetry": "B2u", "allowed_in": "infrared", "gruneisen_parameter": 1.5, "slope_cm-1_per_GPa": 1.8, "kinetic_energy_and_motion": "O 56%, Ti 41%"}, {"frequency_cm-1": 213, "symmetry": "B2g", "allowed_in": "Raman", "gruneisen_parameter": -0.36, "slope_cm-1_per_GPa": -0.4, "kinetic_energy_and_motion": "O 67%, Ti 22%"}, {"frequency_cm-1": 215, "symmetry": "Au", "allowed_in": "neither Raman nor infrared", "gruneisen_parameter": 3.33, "slope_cm-1_per_GPa": 4.0, "kinetic_energy_and_motion": "O 40%, Ti 33%, Ca 28%"}, {"frequency_cm-1": 227, "symmetry": "Ag", "allowed_in": "Raman", "gruneisen_parameter": 1.22, "slope_cm-1_per_GPa": 1.6, "kinetic_energy_and_motion": "O 67%, Ti 32%"}, {"frequency_cm-1": 228, "symmetry": "B3g", "allowed_in": "Raman", "gruneisen_parameter": 1.87, "slope_cm-1_per_GPa": 2.4, "kinetic_energy_and_motion": "O 67%, Ti 26%"}, {"frequency_cm-1": 232, "symmetry": "B2g", "allowed_in": "Raman", "gruneisen_parameter": 1.56, "slope_cm-1_per_GPa": 2.0, "kinetic_energy_and_motion": "O 52%, Ti 39%"}, {"frequency_cm-1": 247, "symmetry": "B1u", "allowed_in": "infrared", "gruneisen_parameter": 1.16, "slope_cm-1_per_GPa": 1.6, "kinetic_energy_and_motion": "Ti 38%, Ca 34%, O 29%"}, {"frequency_cm-1": 248, "symmetry": "B2g", "allowed_in": "Raman", "gruneisen_parameter": 1.21, "slope_cm-1_per_GPa": 1.7, "kinetic_energy_and_motion": "O 39%, Ca 33%, Ti 28%"}, {"frequency_cm-1": 250, "symmetry": "B2u", "allowed_in": "infrared", "gruneisen_parameter": -1.08, "slope_cm-1_per_GPa": -1.5, "kinetic_energy_and_motion": "O 89%"}, {"frequency_cm-1": 251, "symmetry": "Au", "allowed_in": "neither Raman nor infrared", "gruneisen_parameter": -0.7, "slope_cm-1_per_GPa": -1.0, "kinetic_energy_and_motion": "O 80%, Ti 20%"}, {"frequency_cm-1": 254, "symmetry": "B3u", "allowed_in": "infrared", "gruneisen_parameter": -0.06, "slope_cm-1_per_GPa": -0.1, "kinetic_energy_and_motion": "O 87%"}, {"frequency_cm-1": 254, "symmetry": "B1g", "allowed_in": "Raman", "gruneisen_parameter": 0.61, "slope_cm-1_per_GPa": 0.9, "kinetic_energy_and_motion": "O 85%"}, {"frequency_cm-1": 256, "symmetry": "B1g", "allowed_in": "Raman", "gruneisen_parameter": -0.98, "slope_cm-1_per_GPa": -1.4, "kinetic_energy_and_motion": "O 84%, Ti 15%"}, {"frequency_cm-1": 257, "symmetry": "B3g", "allowed_in": "Raman", "gruneisen_parameter": -0.86, "slope_cm-1_per_GPa": -1.2, "kinetic_energy_and_motion": "O 81%, Ti 19%"}, {"frequency_cm-1": 258, "symmetry": "B3u", "allowed_in": "infrared", "gruneisen_parameter": -0.77, "slope_cm-1_per_GPa": -1.1, "kinetic_energy_and_motion": "O 83%"}, {"frequency_cm-1": 259, "symmetry": "B1u", "allowed_in": "infrared", "gruneisen_parameter": -0.59, "slope_cm-1_per_GPa": -0.8, "kinetic_energy_and_motion": "O 74%, Ti 24%"}, {"frequency_cm-1": 263, "symmetry": "B1u", "allowed_in": "infrared", "gruneisen_parameter": 0.95, "slope_cm-1_per_GPa": 1.4, "kinetic_energy_and_motion": "O 67%, Ti 31%"}, {"frequency_cm-1": 263, "symmetry": "Au", "allowed_in": "neither Raman nor infrared", "gruneisen_parameter": 0.89, "slope_cm-1_per_GPa": 1.3, "kinetic_energy_and_motion": "O 71%, Ti 29%"}, {"frequency_cm-1": 265, "symmetry": "Ag", "allowed_in": "Raman", "gruneisen_parameter": 1.4, "slope_cm-1_per_GPa": 2.1, "kinetic_energy_and_motion": "O 58%, Ti 30%"}, {"frequency_cm-1": 268, "symmetry": "Ag", "allowed_in": "Raman", "gruneisen_parameter": -0.91, "slope_cm-1_per_GPa": -1.4, "kinetic_energy_and_motion": "O 69%, Ti 30%"}, {"frequency_cm-1": 268, "symmetry": "B3g", "allowed_in": "Raman", "gruneisen_parameter": 1.26, "slope_cm-1_per_GPa": 1.9, "kinetic_energy_and_motion": "O 62%, Ti 38%"}, {"frequency_cm-1": 269, "symmetry": "B2u", "allowed_in": "infrared", "gruneisen_parameter": -0.68, "slope_cm-1_per_GPa": -1.0, "kinetic_energy_and_motion": "O 82%, Ti 18%"}, {"frequency_cm-1": 269, "symmetry": "Au", "allowed_in": "neither Raman nor infrared", "gruneisen_parameter": -0.7, "slope_cm-1_per_GPa": -1.1, "kinetic_energy_and_motion": "O 81%, Ti 19%"}, {"frequency_cm-1": 270, "symmetry": "B3u", "allowed_in": "infrared", "gruneisen_parameter": -0.88, "slope_cm-1_per_GPa": -1.3, "kinetic_energy_and_motion": "O 69%, Ti 23%"}, {"frequency_cm-1": 271, "symmetry": "B2g", "allowed_in": "Raman", "gruneisen_parameter": -1.88, "slope_cm-1_per_GPa": -2.9, "kinetic_energy_and_motion": "O 73%, Ti 25%"}, {"frequency_cm-1": 273, "symmetry": "B1u", "allowed_in": "infrared", "gruneisen_parameter": -1.75, "slope_cm-1_per_GPa": -2.7, "kinetic_energy_and_motion": "O 72%, Ti 27%"}, {"frequency_cm-1": 279, "symmetry": "B2u", "allowed_in": "infrared", "gruneisen_parameter": 1.08, "slope_cm-1_per_GPa": 1.7, "kinetic_energy_and_motion": "O 95%"}, {"frequency_cm-1": 280, "symmetry": "B3g", "allowed_in": "Raman", "gruneisen_parameter": 1.57, "slope_cm-1_per_GPa": 2.5, "kinetic_energy_and_motion": "O 60%, Ti 36%"}, {"frequency_cm-1": 282, "symmetry": "B2g", "allowed_in": "Raman", "gruneisen_parameter": 0.54, "slope_cm-1_per_GPa": 0.9, "kinetic_energy_and_motion": "O 74%, Ti 23%"}, {"frequency_cm-1": 287, "symmetry": "B3u", "allowed_in": "infrared", "gruneisen_parameter": 1.42, "slope_cm-1_per_GPa": 2.3, "kinetic_energy_and_motion": "O 59%, Ca 35%"}, {"frequency_cm-1": 290, "symmetry": "Ag", "allowed_in": "Raman", "gruneisen_parameter": 1.27, "slope_cm-1_per_GPa": 2.1, "kinetic_energy_and_motion": "O 59%, Ca 34%"}, {"frequency_cm-1": 291, "symmetry": "B1u", "allowed_in": "infrared", "gruneisen_parameter": 1.54, "slope_cm-1_per_GPa": 2.5, "kinetic_energy_and_motion": "O 47%, Ti 41%"}, {"frequency_cm-1": 295, "symmetry": "Au", "allowed_in": "neither Raman nor infrared", "gruneisen_parameter": 0.92, "slope_cm-1_per_GPa": 1.5, "kinetic_energy_and_motion": "Ti 67%, O 33%"}, {"frequency_cm-1": 295, "symmetry": "B3g", "allowed_in": "Raman", "gruneisen_parameter": 1.39, "slope_cm-1_per_GPa": 2.3, "kinetic_energy_and_motion": "Ti 60%, O 39%"}, {"frequency_cm-1": 297, "symmetry": "B2g", "allowed_in": "Raman", "gruneisen_parameter": 1.35, "slope_cm-1_per_GPa": 2.3, "kinetic_energy_and_motion": "Ti 77%, O 23%"}, {"frequency_cm-1": 301, "symmetry": "B2u", "allowed_in": "infrared", "gruneisen_parameter": 1.03, "slope_cm-1_per_GPa": 1.8, "kinetic_energy_and_motion": "O 90%"}, {"frequency_cm-1": 302, "symmetry": "B1u", "allowed_in": "infrared", "gruneisen_parameter": 0.83, "slope_cm-1_per_GPa": 1.4, "kinetic_energy_and_motion": "Ti 55%, O 45%"}, {"frequency_cm-1": 308, "symmetry": "Au", "allowed_in": "neither Raman nor infrared", "gruneisen_parameter": 0.58, "slope_cm-1_per_GPa": 1.0, "kinetic_energy_and_motion": "O 82%, Ti 17%"}, {"frequency_cm-1": 308, "symmetry": "B3u", "allowed_in": "infrared", "gruneisen_parameter": 1.44, "slope_cm-1_per_GPa": 2.5, "kinetic_energy_and_motion": "O 89%"}, {"frequency_cm-1": 314, "symmetry": "B3g", "allowed_in": "Raman", "gruneisen_parameter": 0.68, "slope_cm-1_per_GPa": 1.2, "kinetic_energy_and_motion": "O 87%"}, {"frequency_cm-1": 315, "symmetry": "B1g", "allowed_in": "Raman", "gruneisen_parameter": 0.96, "slope_cm-1_per_GPa": 1.7, "kinetic_energy_and_motion": "O 60%, Ti 36%"}, {"frequency_cm-1": 317, "symmetry": "B2g", "allowed_in": "Raman", "gruneisen_parameter": 1.03, "slope_cm-1_per_GPa": 1.8, "kinetic_energy_and_motion": "O 82%"}, {"frequency_cm-1": 321, "symmetry": "B1u", "allowed_in": "infrared", "gruneisen_parameter": 0.71, "slope_cm-1_per_GPa": 1.3, "kinetic_energy_and_motion": "O 85%"}, {"frequency_cm-1": 321, "symmetry": "B3u", "allowed_in": "infrared", "gruneisen_parameter": 0.81, "slope_cm-1_per_GPa": 1.5, "kinetic_energy_and_motion": "O 83%"}, {"frequency_cm-1": 322, "symmetry": "Ag", "allowed_in": "Raman", "gruneisen_parameter": 0.8, "slope_cm-1_per_GPa": 1.5, "kinetic_energy_and_motion": "O 83%"}, {"frequency_cm-1": 326, "symmetry": "Au", "allowed_in": "neither Raman nor infrared", "gruneisen_parameter": 1.12, "slope_cm-1_per_GPa": 2.1, "kinetic_energy_and_motion": "O 90%"}, {"frequency_cm-1": 327, "symmetry": "B2u", "allowed_in": "infrared", "gruneisen_parameter": 1.12, "slope_cm-1_per_GPa": 2.0, "kinetic_energy_and_motion": "O 92%"}, {"frequency_cm-1": 328, "symmetry": "B3g", "allowed_in": "Raman", "gruneisen_parameter": 1.11, "slope_cm-1_per_GPa": 2.0, "kinetic_energy_and_motion": "O 93%"}, {"frequency_cm-1": 328, "symmetry": "B2g", "allowed_in": "Raman", "gruneisen_parameter": 1.29, "slope_cm-1_per_GPa": 2.4, "kinetic_energy_and_motion": "O 63%, Ti 28%"}, {"frequency_cm-1": 329, "symmetry": "B1g", "allowed_in": "Raman", "gruneisen_parameter": 1.3, "slope_cm-1_per_GPa": 2.4, "kinetic_energy_and_motion": "O 91%"}, {"frequency_cm-1": 330, "symmetry": "Ag", "allowed_in": "Raman", "gruneisen_parameter": 1.25, "slope_cm-1_per_GPa": 2.3, "kinetic_energy_and_motion": "O 61%, Ti 38%"}, {"frequency_cm-1": 331, "symmetry": "B1g", "allowed_in": "Raman", "gruneisen_parameter": 1.14, "slope_cm-1_per_GPa": 2.1, "kinetic_energy_and_motion": "O 89%"}, {"frequency_cm-1": 339, "symmetry": "Au", "allowed_in": "neither Raman nor infrared", "gruneisen_parameter": 0.39, "slope_cm-1_per_GPa": 0.7, "kinetic_energy_and_motion": "O 76%, Ti 22%"}, {"frequency_cm-1": 339, "symmetry": "B2u", "allowed_in": "infrared", "gruneisen_parameter": 0.84, "slope_cm-1_per_GPa": 1.6, "kinetic_energy_and_motion": "O 67%, Ti 31%"}, {"frequency_cm-1": 339, "symmetry": "Ag", "allowed_in": "Raman", "gruneisen_parameter": 0.98, "slope_cm-1_per_GPa": 1.9, "kinetic_energy_and_motion": "O 78%, Ti 21%"}, {"frequency_cm-1": 341, "symmetry": "B3u", "allowed_in": "infrared", "gruneisen_parameter": 1.07, "slope_cm-1_per_GPa": 2.1, "kinetic_energy_and_motion": "O 71%, Ti 27%"}, {"frequency_cm-1": 357, "symmetry": "B1u", "allowed_in": "infrared", "gruneisen_parameter": 0.75, "slope_cm-1_per_GPa": 1.5, "kinetic_energy_and_motion": "O 93%"}, {"frequency_cm-1": 358, "symmetry": "B2u", "allowed_in": "infrared", "gruneisen_parameter": 1.6, "slope_cm-1_per_GPa": 3.2, "kinetic_energy_and_motion": "O 70%, Ti 29%; stretches Ti–O"}, {"frequency_cm-1": 362, "symmetry": "B2g", "allowed_in": "Raman", "gruneisen_parameter": 0.95, "slope_cm-1_per_GPa": 1.9, "kinetic_energy_and_motion": "O 91%"}, {"frequency_cm-1": 366, "symmetry": "Ag", "allowed_in": "Raman", "gruneisen_parameter": 1.15, "slope_cm-1_per_GPa": 2.4, "kinetic_energy_and_motion": "O 92%"}, {"frequency_cm-1": 366, "symmetry": "B3u", "allowed_in": "infrared", "gruneisen_parameter": 0.85, "slope_cm-1_per_GPa": 1.8, "kinetic_energy_and_motion": "O 84%"}, {"frequency_cm-1": 369, "symmetry": "B3g", "allowed_in": "Raman", "gruneisen_parameter": 1.17, "slope_cm-1_per_GPa": 2.4, "kinetic_energy_and_motion": "O 64%, Ti 33%"}, {"frequency_cm-1": 370, "symmetry": "B1g", "allowed_in": "Raman", "gruneisen_parameter": 0.98, "slope_cm-1_per_GPa": 2.0, "kinetic_energy_and_motion": "O 74%, Ti 25%"}, {"frequency_cm-1": 374, "symmetry": "Au", "allowed_in": "neither Raman nor infrared", "gruneisen_parameter": 1.63, "slope_cm-1_per_GPa": 3.4, "kinetic_energy_and_motion": "O 81%, Ti 19%"}, {"frequency_cm-1": 374, "symmetry": "B3u", "allowed_in": "infrared", "gruneisen_parameter": 1.72, "slope_cm-1_per_GPa": 3.6, "kinetic_energy_and_motion": "O 65%, Ti 34%; stretches Ti–O"}, {"frequency_cm-1": 377, "symmetry": "B1u", "allowed_in": "infrared", "gruneisen_parameter": 0.98, "slope_cm-1_per_GPa": 2.1, "kinetic_energy_and_motion": "O 76%, Ti 20%"}, {"frequency_cm-1": 383, "symmetry": "B1u", "allowed_in": "infrared", "gruneisen_parameter": 1.42, "slope_cm-1_per_GPa": 3.1, "kinetic_energy_and_motion": "O 65%, Ti 35%"}, {"frequency_cm-1": 388, "symmetry": "Au", "allowed_in": "neither Raman nor infrared", "gruneisen_parameter": 1.69, "slope_cm-1_per_GPa": 3.7, "kinetic_energy_and_motion": "O 56%, Ti 44%"}, {"frequency_cm-1": 392, "symmetry": "B2g", "allowed_in": "Raman", "gruneisen_parameter": 1.12, "slope_cm-1_per_GPa": 2.5, "kinetic_energy_and_motion": "O 76%, Ti 22%"}, {"frequency_cm-1": 394, "symmetry": "B1g", "allowed_in": "Raman", "gruneisen_parameter": 0.72, "slope_cm-1_per_GPa": 1.6, "kinetic_energy_and_motion": "O 82%, Ti 16%"}, {"frequency_cm-1": 401, "symmetry": "Ag", "allowed_in": "Raman", "gruneisen_parameter": 1.39, "slope_cm-1_per_GPa": 3.1, "kinetic_energy_and_motion": "O 71%, Ti 28%; stretches Ti–O"}, {"frequency_cm-1": 415, "symmetry": "B2u", "allowed_in": "infrared", "gruneisen_parameter": 1.38, "slope_cm-1_per_GPa": 3.2, "kinetic_energy_and_motion": "O 95%"}, {"frequency_cm-1": 423, "symmetry": "B1u", "allowed_in": "infrared", "gruneisen_parameter": 1.62, "slope_cm-1_per_GPa": 3.9, "kinetic_energy_and_motion": "O 69%, Ti 31%; stretches Ti–O"}, {"frequency_cm-1": 425, "symmetry": "B3g", "allowed_in": "Raman", "gruneisen_parameter": 1.07, "slope_cm-1_per_GPa": 2.6, "kinetic_energy_and_motion": "O 58%, Ti 41%"}, {"frequency_cm-1": 428, "symmetry": "B1g", "allowed_in": "Raman", "gruneisen_parameter": 1.43, "slope_cm-1_per_GPa": 3.5, "kinetic_energy_and_motion": "O 75%, Ti 24%"}, {"frequency_cm-1": 431, "symmetry": "B2u", "allowed_in": "infrared", "gruneisen_parameter": 1.54, "slope_cm-1_per_GPa": 3.7, "kinetic_energy_and_motion": "Ti 74%, O 26%; stretches Ti–O"}, {"frequency_cm-1": 433, "symmetry": "Ag", "allowed_in": "Raman", "gruneisen_parameter": 3.53, "slope_cm-1_per_GPa": 8.6, "kinetic_energy_and_motion": "O 88%; stretches Ti–O"}, {"frequency_cm-1": 435, "symmetry": "B1g", "allowed_in": "Raman", "gruneisen_parameter": 3.6, "slope_cm-1_per_GPa": 8.8, "kinetic_energy_and_motion": "O 89%; stretches Ti–O"}, {"frequency_cm-1": 435, "symmetry": "B1u", "allowed_in": "infrared", "gruneisen_parameter": 3.46, "slope_cm-1_per_GPa": 8.5, "kinetic_energy_and_motion": "O 89%; stretches Ti–O"}, {"frequency_cm-1": 437, "symmetry": "B3u", "allowed_in": "infrared", "gruneisen_parameter": 1.6, "slope_cm-1_per_GPa": 3.9, "kinetic_energy_and_motion": "Ti 73%, O 27%; stretches Ti–O"}, {"frequency_cm-1": 438, "symmetry": "Au", "allowed_in": "neither Raman nor infrared", "gruneisen_parameter": 3.5, "slope_cm-1_per_GPa": 8.6, "kinetic_energy_and_motion": "O 90%; stretches Ti–O"}, {"frequency_cm-1": 445, "symmetry": "B2g", "allowed_in": "Raman", "gruneisen_parameter": 1.12, "slope_cm-1_per_GPa": 2.8, "kinetic_energy_and_motion": "O 82%, Ti 17%"}, {"frequency_cm-1": 451, "symmetry": "Au", "allowed_in": "neither Raman nor infrared", "gruneisen_parameter": 1.15, "slope_cm-1_per_GPa": 2.9, "kinetic_energy_and_motion": "O 98%; stretches Ti–O"}, {"frequency_cm-1": 453, "symmetry": "Ag", "allowed_in": "Raman", "gruneisen_parameter": 1.11, "slope_cm-1_per_GPa": 2.8, "kinetic_energy_and_motion": "O 79%, Ti 21%"}, {"frequency_cm-1": 457, "symmetry": "B1u", "allowed_in": "infrared", "gruneisen_parameter": 1.2, "slope_cm-1_per_GPa": 3.1, "kinetic_energy_and_motion": "O 99%; stretches Ti–O"}, {"frequency_cm-1": 463, "symmetry": "Ag", "allowed_in": "Raman", "gruneisen_parameter": 0.84, "slope_cm-1_per_GPa": 2.2, "kinetic_energy_and_motion": "O 66%, Ti 33%"}, {"frequency_cm-1": 464, "symmetry": "B3g", "allowed_in": "Raman", "gruneisen_parameter": 0.6, "slope_cm-1_per_GPa": 1.6, "kinetic_energy_and_motion": "O 81%, Ti 18%"}, {"frequency_cm-1": 465, "symmetry": "B3u", "allowed_in": "infrared", "gruneisen_parameter": 1.36, "slope_cm-1_per_GPa": 3.6, "kinetic_energy_and_motion": "O 89%; stretches Ti–O"}, {"frequency_cm-1": 468, "symmetry": "B1g", "allowed_in": "Raman", "gruneisen_parameter": 0.73, "slope_cm-1_per_GPa": 1.9, "kinetic_energy_and_motion": "Ti 70%, O 30%"}, {"frequency_cm-1": 471, "symmetry": "B2g", "allowed_in": "Raman", "gruneisen_parameter": 2.93, "slope_cm-1_per_GPa": 7.8, "kinetic_energy_and_motion": "O 93%; stretches Ti–O"}, {"frequency_cm-1": 472, "symmetry": "B3u", "allowed_in": "infrared", "gruneisen_parameter": 2.78, "slope_cm-1_per_GPa": 7.4, "kinetic_energy_and_motion": "O 92%; stretches Ti–O"}, {"frequency_cm-1": 474, "symmetry": "B2u", "allowed_in": "infrared", "gruneisen_parameter": 3.19, "slope_cm-1_per_GPa": 8.5, "kinetic_energy_and_motion": "O 93%; stretches Ti–O"}, {"frequency_cm-1": 475, "symmetry": "B3g", "allowed_in": "Raman", "gruneisen_parameter": 3.17, "slope_cm-1_per_GPa": 8.5, "kinetic_energy_and_motion": "O 94%; stretches Ti–O"}, {"frequency_cm-1": 486, "symmetry": "B1g", "allowed_in": "Raman", "gruneisen_parameter": 1.01, "slope_cm-1_per_GPa": 2.8, "kinetic_energy_and_motion": "O 93%; stretches Ti–O"}, {"frequency_cm-1": 486, "symmetry": "Au", "allowed_in": "neither Raman nor infrared", "gruneisen_parameter": 0.64, "slope_cm-1_per_GPa": 1.8, "kinetic_energy_and_motion": "O 66%, Ti 33%"}, {"frequency_cm-1": 492, "symmetry": "Ag", "allowed_in": "Raman", "gruneisen_parameter": 1.15, "slope_cm-1_per_GPa": 3.2, "kinetic_energy_and_motion": "O 83%, Ti 16%; stretches Ti–O"}, {"frequency_cm-1": 499, "symmetry": "B2u", "allowed_in": "infrared", "gruneisen_parameter": 0.69, "slope_cm-1_per_GPa": 1.9, "kinetic_energy_and_motion": "O 61%, Ti 37%"}, {"frequency_cm-1": 499, "symmetry": "B1u", "allowed_in": "infrared", "gruneisen_parameter": 0.91, "slope_cm-1_per_GPa": 2.6, "kinetic_energy_and_motion": "O 78%, Ti 22%"}, {"frequency_cm-1": 500, "symmetry": "B2g", "allowed_in": "Raman", "gruneisen_parameter": 1.08, "slope_cm-1_per_GPa": 3.0, "kinetic_energy_and_motion": "O 82%, Ti 18%"}, {"frequency_cm-1": 501, "symmetry": "B3u", "allowed_in": "infrared", "gruneisen_parameter": 0.92, "slope_cm-1_per_GPa": 2.6, "kinetic_energy_and_motion": "O 87%"}, {"frequency_cm-1": 503, "symmetry": "B3g", "allowed_in": "Raman", "gruneisen_parameter": 0.96, "slope_cm-1_per_GPa": 2.7, "kinetic_energy_and_motion": "O 92%"}, {"frequency_cm-1": 512, "symmetry": "B2g", "allowed_in": "Raman", "gruneisen_parameter": 0.96, "slope_cm-1_per_GPa": 2.8, "kinetic_energy_and_motion": "O 87%; stretches Ti–O"}, {"frequency_cm-1": 520, "symmetry": "Ag", "allowed_in": "Raman", "gruneisen_parameter": -0.58, "slope_cm-1_per_GPa": -1.7, "kinetic_energy_and_motion": "O 95%; stretches Ti–O"}, {"frequency_cm-1": 520, "symmetry": "B1u", "allowed_in": "infrared", "gruneisen_parameter": -0.59, "slope_cm-1_per_GPa": -1.7, "kinetic_energy_and_motion": "O 95%; stretches Ti–O"}, {"frequency_cm-1": 521, "symmetry": "B2g", "allowed_in": "Raman", "gruneisen_parameter": -0.44, "slope_cm-1_per_GPa": -1.3, "kinetic_energy_and_motion": "O 96%; stretches Ti–O"}, {"frequency_cm-1": 522, "symmetry": "B3u", "allowed_in": "infrared", "gruneisen_parameter": -0.49, "slope_cm-1_per_GPa": -1.4, "kinetic_energy_and_motion": "O 97%; stretches Ti–O"}, {"frequency_cm-1": 530, "symmetry": "B2u", "allowed_in": "infrared", "gruneisen_parameter": 0.98, "slope_cm-1_per_GPa": 2.9, "kinetic_energy_and_motion": "O 56%, Ti 43%"}, {"frequency_cm-1": 533, "symmetry": "B1g", "allowed_in": "Raman", "gruneisen_parameter": 0.73, "slope_cm-1_per_GPa": 2.2, "kinetic_energy_and_motion": "O 60%, Ti 39%"}, {"frequency_cm-1": 540, "symmetry": "B3g", "allowed_in": "Raman", "gruneisen_parameter": 1.04, "slope_cm-1_per_GPa": 3.2, "kinetic_energy_and_motion": "O 59%, Ti 41%; stretches Ti–O"}, {"frequency_cm-1": 541, "symmetry": "Ag", "allowed_in": "Raman", "gruneisen_parameter": 0.62, "slope_cm-1_per_GPa": 1.9, "kinetic_energy_and_motion": "O 63%, Ti 36%"}, {"frequency_cm-1": 545, "symmetry": "Au", "allowed_in": "neither Raman nor infrared", "gruneisen_parameter": 0.92, "slope_cm-1_per_GPa": 2.8, "kinetic_energy_and_motion": "O 55%, Ti 45%; stretches Ti–O"}, {"frequency_cm-1": 585, "symmetry": "B3u", "allowed_in": "infrared", "gruneisen_parameter": 0.97, "slope_cm-1_per_GPa": 3.2, "kinetic_energy_and_motion": "O 67%, Ti 33%"}, {"frequency_cm-1": 595, "symmetry": "B1u", "allowed_in": "infrared", "gruneisen_parameter": 0.85, "slope_cm-1_per_GPa": 2.8, "kinetic_energy_and_motion": "O 77%, Ti 21%; stretches Ti–O"}, {"frequency_cm-1": 600, "symmetry": "B2u", "allowed_in": "infrared", "gruneisen_parameter": 1.76, "slope_cm-1_per_GPa": 5.9, "kinetic_energy_and_motion": "O 82%, Ti 18%; stretches Ti–O"}, {"frequency_cm-1": 603, "symmetry": "Au", "allowed_in": "neither Raman nor infrared", "gruneisen_parameter": 1.7, "slope_cm-1_per_GPa": 5.8, "kinetic_energy_and_motion": "O 81%, Ti 19%; stretches Ti–O"}, {"frequency_cm-1": 610, "symmetry": "B1g", "allowed_in": "Raman", "gruneisen_parameter": 1.8, "slope_cm-1_per_GPa": 6.2, "kinetic_energy_and_motion": "O 98%; stretches Ti–O"}, {"frequency_cm-1": 610, "symmetry": "Au", "allowed_in": "neither Raman nor infrared", "gruneisen_parameter": 1.8, "slope_cm-1_per_GPa": 6.2, "kinetic_energy_and_motion": "O 98%; stretches Ti–O"}, {"frequency_cm-1": 610, "symmetry": "Ag", "allowed_in": "Raman", "gruneisen_parameter": 1.79, "slope_cm-1_per_GPa": 6.2, "kinetic_energy_and_motion": "O 98%; stretches Ti–O"}, {"frequency_cm-1": 611, "symmetry": "B1u", "allowed_in": "infrared", "gruneisen_parameter": 1.79, "slope_cm-1_per_GPa": 6.2, "kinetic_energy_and_motion": "O 98%; stretches Ti–O"}, {"frequency_cm-1": 622, "symmetry": "B1g", "allowed_in": "Raman", "gruneisen_parameter": 1.68, "slope_cm-1_per_GPa": 5.9, "kinetic_energy_and_motion": "O 81%, Ti 19%; stretches Ti–O"}, {"frequency_cm-1": 628, "symmetry": "B3g", "allowed_in": "Raman", "gruneisen_parameter": 1.75, "slope_cm-1_per_GPa": 6.2, "kinetic_energy_and_motion": "O 83%, Ti 17%; stretches Ti–O"}, {"frequency_cm-1": 637, "symmetry": "B2g", "allowed_in": "Raman", "gruneisen_parameter": 0.82, "slope_cm-1_per_GPa": 3.0, "kinetic_energy_and_motion": "O 64%, Ti 34%; stretches Ti–O"}, {"frequency_cm-1": 646, "symmetry": "B3g", "allowed_in": "Raman", "gruneisen_parameter": 1.71, "slope_cm-1_per_GPa": 6.2, "kinetic_energy_and_motion": "O 99%; stretches Ti–O"}, {"frequency_cm-1": 646, "symmetry": "B2g", "allowed_in": "Raman", "gruneisen_parameter": 1.71, "slope_cm-1_per_GPa": 6.2, "kinetic_energy_and_motion": "O 99%; stretches Ti–O"}, {"frequency_cm-1": 647, "symmetry": "B2u", "allowed_in": "infrared", "gruneisen_parameter": 1.71, "slope_cm-1_per_GPa": 6.2, "kinetic_energy_and_motion": "O 99%; stretches Ti–O"}, {"frequency_cm-1": 647, "symmetry": "B3u", "allowed_in": "infrared", "gruneisen_parameter": 1.71, "slope_cm-1_per_GPa": 6.2, "kinetic_energy_and_motion": "O 99%; stretches Ti–O"}, {"frequency_cm-1": 668, "symmetry": "Au", "allowed_in": "neither Raman nor infrared", "gruneisen_parameter": 1.28, "slope_cm-1_per_GPa": 4.8, "kinetic_energy_and_motion": "O 90%; stretches Ti–O"}, {"frequency_cm-1": 675, "symmetry": "B3u", "allowed_in": "infrared", "gruneisen_parameter": 1.42, "slope_cm-1_per_GPa": 5.4, "kinetic_energy_and_motion": "O 81%, Ti 19%; stretches Ti–O"}, {"frequency_cm-1": 686, "symmetry": "B2u", "allowed_in": "infrared", "gruneisen_parameter": 1.21, "slope_cm-1_per_GPa": 4.7, "kinetic_energy_and_motion": "O 91%; stretches Ti–O"}, {"frequency_cm-1": 692, "symmetry": "Ag", "allowed_in": "Raman", "gruneisen_parameter": 1.44, "slope_cm-1_per_GPa": 5.6, "kinetic_energy_and_motion": "O 82%, Ti 17%; stretches Ti–O"}, {"frequency_cm-1": 716, "symmetry": "B3g", "allowed_in": "Raman", "gruneisen_parameter": 1.02, "slope_cm-1_per_GPa": 4.1, "kinetic_energy_and_motion": "O 78%, Ti 22%; stretches Ti–O"}, {"frequency_cm-1": 724, "symmetry": "B1u", "allowed_in": "infrared", "gruneisen_parameter": 1.27, "slope_cm-1_per_GPa": 5.2, "kinetic_energy_and_motion": "O 73%, Ti 26%; stretches Ti–O"}, {"frequency_cm-1": 736, "symmetry": "B2g", "allowed_in": "Raman", "gruneisen_parameter": 1.24, "slope_cm-1_per_GPa": 5.1, "kinetic_energy_and_motion": "O 75%, Ti 25%; stretches Ti–O"}, {"frequency_cm-1": 754, "symmetry": "B2u", "allowed_in": "infrared", "gruneisen_parameter": 1.23, "slope_cm-1_per_GPa": 5.2, "kinetic_energy_and_motion": "O 95%; stretches Ti–O"}, {"frequency_cm-1": 770, "symmetry": "B3u", "allowed_in": "infrared", "gruneisen_parameter": 1.21, "slope_cm-1_per_GPa": 5.3, "kinetic_energy_and_motion": "O 94%; stretches Ti–O"}, {"frequency_cm-1": 789, "symmetry": "B1g", "allowed_in": "Raman", "gruneisen_parameter": 1.31, "slope_cm-1_per_GPa": 5.8, "kinetic_energy_and_motion": "O 98%; stretches Ti–O"}, {"frequency_cm-1": 799, "symmetry": "Ag", "allowed_in": "Raman", "gruneisen_parameter": 1.29, "slope_cm-1_per_GPa": 5.8, "kinetic_energy_and_motion": "O 97%; stretches Ti–O"}, {"frequency_cm-1": 842, "symmetry": "B1u", "allowed_in": "infrared", "gruneisen_parameter": 1.08, "slope_cm-1_per_GPa": 5.1, "kinetic_energy_and_motion": "O 87%; stretches Ti–O"}, {"frequency_cm-1": 856, "symmetry": "B3g", "allowed_in": "Raman", "gruneisen_parameter": 1.24, "slope_cm-1_per_GPa": 6.0, "kinetic_energy_and_motion": "O 88%; stretches Ti–O"}, {"frequency_cm-1": 857, "symmetry": "B2g", "allowed_in": "Raman", "gruneisen_parameter": 1.07, "slope_cm-1_per_GPa": 5.2, "kinetic_energy_and_motion": "O 86%; stretches Ti–O"}, {"frequency_cm-1": 866, "symmetry": "B2g", "allowed_in": "Raman", "gruneisen_parameter": 1.23, "slope_cm-1_per_GPa": 6.0, "kinetic_energy_and_motion": "O 89%; stretches Ti–O"}, {"frequency_cm-1": 887, "symmetry": "B1g", "allowed_in": "Raman", "gruneisen_parameter": 0.93, "slope_cm-1_per_GPa": 4.6, "kinetic_energy_and_motion": "O 79%, Ti 20%; stretches Ti–O"}, {"frequency_cm-1": 900, "symmetry": "Au", "allowed_in": "neither Raman nor infrared", "gruneisen_parameter": 1.06, "slope_cm-1_per_GPa": 5.4, "kinetic_energy_and_motion": "O 84%, Ti 16%; stretches Ti–O"}, {"frequency_cm-1": 906, "symmetry": "Ag", "allowed_in": "Raman", "gruneisen_parameter": 1.02, "slope_cm-1_per_GPa": 5.2, "kinetic_energy_and_motion": "O 84%, Ti 16%; stretches Ti–O"}, {"frequency_cm-1": 910, "symmetry": "B3u", "allowed_in": "infrared", "gruneisen_parameter": 1.02, "slope_cm-1_per_GPa": 5.2, "kinetic_energy_and_motion": "O 82%, Ti 18%; stretches Ti–O"}, {"frequency_cm-1": 917, "symmetry": "B1u", "allowed_in": "infrared", "gruneisen_parameter": 1.07, "slope_cm-1_per_GPa": 5.5, "kinetic_energy_and_motion": "O 84%, Ti 16%; stretches Ti–O"}], "bulk_modulus_GPa": 178, "percent_change_of_axes_for_1_percent_of_volume": {"a": 0.31, "b": 0.39, "c": 0.3}}, "ground_state": {"method": "r²SCAN", "program": "dft", "energy_above_hull_meV_per_atom": 1, "magnetic_order": "none"}, "notes_on_the_results": {"notes": ["A separate calculation of its harmonic spectrum, by frozen waves, found no imaginary mode at its own wavevectors."]}, "run_times": {"this_property": ["r²SCAN relaxation in a fixed cell, 6 runs (68 atoms, 60 k-points): from 48 s (1 step) to 2.0 min (6 steps) on 16 vCPUs (AMD EPYC), summing to 8.8 min.", "r²SCAN DFPT Γ-point phonons with their ground state, 3 runs (68 atoms, 12 k-points): 4.5 to 5.7 min each on 16 vCPUs (Intel Xeon), summing to 15 min.", "Together these used 6.4 vCPU-hours."]}}